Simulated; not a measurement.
{"material": "amorphous Ca₂Sm₂O₅ on GaN", "family": "amorphous insulators on GaN and silicon carbide", "design": {"channel": "GaN", "host": "Ca", "guest": "Sm", "share": 0.5, "nitrogen": 0}, "what": "one periodic stack of amorphous Ca₂Sm₂O₅ and GaN(0001), with two interfaces", "formula": "Ca24Ga120Sm24H18N120O69", "method": "Quenched from the melt with the learned potential PET-MAD, and partly relaxed in r²SCAN (our DFT code) with the channel's inner planes held. The barriers use this stack's line-up, HSE06 edges for the channel, and dielectric-dependent PBE0 edges for the vibrating glass. The channel is two mirrored halves, whose backs are capped with hydrogen and face each other across a gap.", "check_against_measurements": {"summary": "Barriers for holes were compared with 18 photoemission values from three groups, mostly of simple oxides on GaN. A change of insulator within one group's values was 0.63 eV off, against 1.03 eV for predicting no change, but among the metal oxides alone it was hardly better than predicting no change. Barriers for electrons failed the same check (1.6 eV off, no better than no change), and oxynitrides, the interface's own dipole and the other properties are unchecked.", "properties": {"barrier for holes": {"bar": "missed, with an error in a change of 0.63 eV, where 0.5 was allowed and predicting no change gives 1.03", "least_change_taken_as_resolved": "0.65 eV"}}, "failed": {"barrier for electrons": "an error in a change of 1.63 eV, against a bar of 0.50 and 1.60 for predicting no change"}}, "known_limit": "Against 12 measured cases on GaN and SiC, ten of this method's conduction edges were within about 0.8 eV, as often high as low. MgO's was about 3 eV too low, and that of an oxide of Al and Ti 1.5 eV too high. So a change in the barrier for electrons between insulators was no better than predicting none. Where our DFT code holds a lanthanide's 4f shell in the core, it uses pslibrary's PAW files with an added f projector. That projector was set by agreement with VASP, so a repeat in VASP isn't wholly independent.", "caveats": ["The learned potential treated Sm as Y. DFT has Sm with its 4f shell in the core, so the edges leave out any 4f levels.", "By our own rule, a cell is partly crystallised if its cations' strongest Bragg peak is over half a perfect crystal's. Glassy ones have 0.15 to 0.4 of it, and some lie between.", "The hybrid's gaps of these glasses can miss those of real films by about 2 eV either way. Silica's is 9.9 eV against a measured 8.9 (Afanas'ev and Stesmans, 2000), and MgO's barriers on GaN are 2.3 eV for holes and 0.1 for electrons, against a measured 1.2 and 2.8 (Supardan and colleagues, 2019)."], "quench_ps": 13.8, "partly_crystallised": false, "strongest_bragg_peak_of_the_cations": 0.486, "barriers_ev": {"electrons": 1.105, "holes": 0.629}, "r2scan_gap_at_one_k_point_ev": 2.253, "largest_force_left_ev_angstrom": 0.168, "structure_from_learned_potential": {"lattice_angstrom": [[9.567, 5.524, 0.0], [-9.567, 5.524, 0.0], [0.0, 0.0, 48.62]], "sites_fractional": [["Ga", 0.005, 0.5115, 0.5772], ["Ga", 0.1613, 0.847, 0.5791], ["Ga", 0.0054, 0.0032, 0.5664], ["Ga", 0.1593, 0.3366, 0.5797], ["Ga", 0.3335, 0.671, 0.5684], ["Ga", 0.3416, 0.1755, 0.5823], ["Ga", 0.4939, 0.5039, 0.579], ["Ga", 0.668, 0.8308, 0.5753], ["Ga", 0.4847, 0.9875, 0.5774], ["Ga", 0.6788, 0.3356, 0.5809], ["Ga", 0.8242, 0.6666, 0.5786], ["Ga", 0.8287, 0.1589, 0.5779], ["N", 0.1693, 0.6809, 0.5636], ["N", 0.3295, 0.0076, 0.5646], ["N", 0.1732, 0.1748, 0.5655], ["N", 0.3244, 0.4974, 0.5632], ["N", 0.5038, 0.8342, 0.5618], ["N", 0.5069, 0.3393, 0.567], ["N", 0.6604, 0.6623, 0.5629], ["N", 0.8351, 0.0005, 0.562], ["N", 0.6594, 0.1582, 0.5658], ["N", 0.8356, 0.5057, 0.5646], ["N", 0.992, 0.8289, 0.5622], ["N", 0.9928, 0.3344, 0.5648], ["Ga", 0.1646, 0.6683, 0.523], ["Ga", 0.3326, 0.0016, 0.5245], ["Ga", 0.1722, 0.1717, 0.5236], ["Ga", 0.333, 0.4978, 0.523], ["Ga", 0.5022, 0.8356, 0.522], ["Ga", 0.5019, 0.3341, 0.5257], ["Ga", 0.666, 0.6652, 0.5236], ["Ga", 0.8313, 0.0004, 0.522], ["Ga", 0.6655, 0.1662, 0.5249], ["Ga", 0.8325, 0.5001, 0.5245], ["Ga", 0.9986, 0.8292, 0.5224], ["Ga", 0.999, 0.3334, 0.5245], ["N", 0.0, 0.5, 0.5105], ["N", 0.1667, 0.8333, 0.5105], ["N", 0.0, 0.0, 0.5105], ["N", 0.1667, 0.3333, 0.5105], ["N", 0.3333, 0.6667, 0.5105], ["N", 0.3333, 0.1667, 0.5105], ["N", 0.5, 0.5, 0.5105], ["N", 0.6667, 0.8333, 0.5105], ["N", 0.5, 0.0, 0.5105], ["N", 0.6667, 0.3333, 0.5105], ["N", 0.8333, 0.6667, 0.5105], ["N", 0.8333, 0.1667, 0.5105], ["Ga", 0.0, 0.5, 0.4702], ["Ga", 0.1667, 0.8333, 0.4702], ["Ga", 0.0, 0.0, 0.4702], ["Ga", 0.1667, 0.3333, 0.4702], ["Ga", 0.3333, 0.6667, 0.4702], ["Ga", 0.3333, 0.1667, 0.4702], ["Ga", 0.5, 0.5, 0.4702], ["Ga", 0.6667, 0.8333, 0.4702], ["Ga", 0.5, 0.0, 0.4702], ["Ga", 0.6667, 0.3333, 0.4702], ["Ga", 0.8333, 0.6667, 0.4702], ["Ga", 0.8333, 0.1667, 0.4702], ["N", 0.1667, 0.6667, 0.4571], ["N", 0.3333, 1.0, 0.4571], ["N", 0.1667, 0.1667, 0.4571], ["N", 0.3333, 0.5, 0.4571], ["N", 0.5, 0.8333, 0.4571], ["N", 0.5, 0.3333, 0.4571], ["N", 0.6667, 0.6667, 0.4571], ["N", 0.8333, 1.0, 0.4571], ["N", 0.6667, 0.1667, 0.4571], ["N", 0.8333, 0.5, 0.4571], ["N", 0.0, 0.8333, 0.4571], ["N", 1.0, 0.3333, 0.4571], ["Ga", 0.1667, 0.6667, 0.4168], ["Ga", 0.3333, 1.0, 0.4168], ["Ga", 0.1667, 0.1667, 0.4168], ["Ga", 0.3333, 0.5, 0.4168], ["Ga", 0.5, 0.8333, 0.4168], ["Ga", 0.5, 0.3333, 0.4168], ["Ga", 0.6667, 0.6667, 0.4168], ["Ga", 0.8333, 1.0, 0.4168], ["Ga", 0.6667, 0.1667, 0.4168], ["Ga", 0.8333, 0.5, 0.4168], ["Ga", 0.0, 0.8333, 0.4168], ["Ga", 1.0, 0.3333, 0.4168], ["N", 0.0, 0.5, 0.4037], ["N", 0.1667, 0.8333, 0.4037], ["N", 0.0, 0.0, 0.4037], ["N", 0.1667, 0.3333, 0.4037], ["N", 0.3333, 0.6667, 0.4037], ["N", 0.3333, 0.1667, 0.4037], ["N", 0.5, 0.5, 0.4037], ["N", 0.6667, 0.8333, 0.4037], ["N", 0.5, 0.0, 0.4037], ["N", 0.6667, 0.3333, 0.4037], ["N", 0.8333, 0.6667, 0.4037], ["N", 0.8333, 0.1667, 0.4037], ["Ga", 0.0, 0.5, 0.3634], ["Ga", 0.1667, 0.8333, 0.3634], ["Ga", 0.0, 0.0, 0.3634], ["Ga", 0.1667, 0.3333, 0.3634], ["Ga", 0.3333, 0.6667, 0.3634], ["Ga", 0.3333, 0.1667, 0.3634], ["Ga", 0.5, 0.5, 0.3634], ["Ga", 0.6667, 0.8333, 0.3634], ["Ga", 0.5, 0.0, 0.3634], ["Ga", 0.6667, 0.3333, 0.3634], ["Ga", 0.8333, 0.6667, 0.3634], ["Ga", 0.8333, 0.1667, 0.3634], ["N", 0.1667, 0.6667, 0.3502], ["N", 0.3333, 1.0, 0.3502], ["N", 0.1667, 0.1667, 0.3502], ["N", 0.3333, 0.5, 0.3502], ["N", 0.5, 0.8333, 0.3502], ["N", 0.5, 0.3333, 0.3502], ["N", 0.6667, 0.6667, 0.3502], ["N", 0.8333, 1.0, 0.3502], ["N", 0.6667, 0.1667, 0.3502], ["N", 0.8333, 0.5, 0.3502], ["N", 0.0, 0.8333, 0.3502], ["N", 1.0, 0.3333, 0.3502], ["H", 0.3333, 1.0, 0.3293], ["H", 0.1667, 0.1667, 0.3293], ["H", 0.3333, 0.5, 0.3293], ["H", 0.5, 0.8333, 0.3293], ["H", 0.6667, 0.6667, 0.3293], ["H", 0.6667, 0.1667, 0.3293], ["H", 0.8333, 0.5, 0.3293], ["H", 0.0, 0.8333, 0.3293], ["H", 1.0, 0.3333, 0.3293], ["Ga", 0.9986, 0.4977, 0.9993], ["Ga", 0.1701, 0.8268, 0.9989], ["Ga", 0.9997, 0.9939, 0.9973], ["Ga", 0.1742, 0.3494, 0.0006], ["Ga", 0.3404, 0.6665, 0.9974], ["Ga", 0.3301, 0.1697, 0.9978], ["Ga", 0.5072, 0.4984, 0.9996], ["Ga", 0.671, 0.8351, 0.9987], ["Ga", 0.5033, 0.0006, 0.0063], ["Ga", 0.6667, 0.3257, 0.9994], ["Ga", 0.8338, 0.6645, 0.0066], ["Ga", 0.8469, 0.1645, 0.9971], ["N", 0.1705, 0.6619, 0.0128], ["N", 0.334, 0.0021, 0.012], ["N", 0.1641, 0.1686, 0.0117], ["N", 0.3462, 0.5071, 0.0137], ["N", 0.5026, 0.8331, 0.0132], ["N", 0.5002, 0.3275, 0.013], ["N", 0.6694, 0.6686, 0.0139], ["N", 0.838, 0.9975, 0.0128], ["N", 0.6762, 0.1633, 0.013], ["N", 0.8302, 0.4954, 0.0135], ["N", 0.0046, 0.8313, 0.0127], ["N", 0.9999, 0.3342, 0.0136], ["Ga", 0.1676, 0.6654, 0.0527], ["Ga", 0.3321, 0.0009, 0.0534], ["Ga", 0.166, 0.1672, 0.0523], ["Ga", 0.335, 0.5012, 0.0533], ["Ga", 0.4999, 0.8311, 0.0536], ["Ga", 0.4996, 0.3323, 0.0529], ["Ga", 0.6652, 0.6668, 0.054], ["Ga", 0.8343, 0.0003, 0.0526], ["Ga", 0.6702, 0.1677, 0.0536], ["Ga", 0.8332, 0.4979, 0.054], ["Ga", 0.0021, 0.8353, 0.0536], ["Ga", 0.9997, 0.333, 0.0531], ["N", 0.0, 0.5, 0.0666], ["N", 0.1667, 0.8333, 0.0666], ["N", 0.0, 0.0, 0.0666], ["N", 0.1667, 0.3333, 0.0666], ["N", 0.3333, 0.6667, 0.0666], ["N", 0.3333, 0.1667, 0.0666], ["N", 0.5, 0.5, 0.0666], ["N", 0.6667, 0.8333, 0.0666], ["N", 0.5, 0.0, 0.0666], ["N", 0.6667, 0.3333, 0.0666], ["N", 0.8333, 0.6667, 0.0666], ["N", 0.8333, 0.1667, 0.0666], ["Ga", 0.0, 0.5, 0.1068], ["Ga", 0.1667, 0.8333, 0.1068], ["Ga", 0.0, 0.0, 0.1068], ["Ga", 0.1667, 0.3333, 0.1068], ["Ga", 0.3333, 0.6667, 0.1068], ["Ga", 0.3333, 0.1667, 0.1068], ["Ga", 0.5, 0.5, 0.1068], ["Ga", 0.6667, 0.8333, 0.1068], ["Ga", 0.5, 0.0, 0.1068], ["Ga", 0.6667, 0.3333, 0.1068], ["Ga", 0.8333, 0.6667, 0.1068], ["Ga", 0.8333, 0.1667, 0.1068], ["N", 0.1667, 0.6667, 0.12], ["N", 0.3333, 1.0, 0.12], ["N", 0.1667, 0.1667, 0.12], ["N", 0.3333, 0.5, 0.12], ["N", 0.5, 0.8333, 0.12], ["N", 0.5, 0.3333, 0.12], ["N", 0.6667, 0.6667, 0.12], ["N", 0.8333, 1.0, 0.12], ["N", 0.6667, 0.1667, 0.12], ["N", 0.8333, 0.5, 0.12], ["N", 0.0, 0.8333, 0.12], ["N", 1.0, 0.3333, 0.12], ["Ga", 0.1667, 0.6667, 0.1603], ["Ga", 0.3333, 1.0, 0.1603], ["Ga", 0.1667, 0.1667, 0.1603], ["Ga", 0.3333, 0.5, 0.1603], ["Ga", 0.5, 0.8333, 0.1603], ["Ga", 0.5, 0.3333, 0.1603], ["Ga", 0.6667, 0.6667, 0.1603], ["Ga", 0.8333, 1.0, 0.1603], ["Ga", 0.6667, 0.1667, 0.1603], ["Ga", 0.8333, 0.5, 0.1603], ["Ga", 0.0, 0.8333, 0.1603], ["Ga", 1.0, 0.3333, 0.1603], ["N", 0.0, 0.5, 0.1734], ["N", 0.1667, 0.8333, 0.1734], ["N", 0.0, 0.0, 0.1734], ["N", 0.1667, 0.3333, 0.1734], ["N", 0.3333, 0.6667, 0.1734], ["N", 0.3333, 0.1667, 0.1734], ["N", 0.5, 0.5, 0.1734], ["N", 0.6667, 0.8333, 0.1734], ["N", 0.5, 0.0, 0.1734], ["N", 0.6667, 0.3333, 0.1734], ["N", 0.8333, 0.6667, 0.1734], ["N", 0.8333, 0.1667, 0.1734], ["Ga", 0.0, 0.5, 0.2137], ["Ga", 0.1667, 0.8333, 0.2137], ["Ga", 0.0, 0.0, 0.2137], ["Ga", 0.1667, 0.3333, 0.2137], ["Ga", 0.3333, 0.6667, 0.2137], ["Ga", 0.3333, 0.1667, 0.2137], ["Ga", 0.5, 0.5, 0.2137], ["Ga", 0.6667, 0.8333, 0.2137], ["Ga", 0.5, 0.0, 0.2137], ["Ga", 0.6667, 0.3333, 0.2137], ["Ga", 0.8333, 0.6667, 0.2137], ["Ga", 0.8333, 0.1667, 0.2137], ["N", 0.1667, 0.6667, 0.2268], ["N", 0.3333, 1.0, 0.2268], ["N", 0.1667, 0.1667, 0.2268], ["N", 0.3333, 0.5, 0.2268], ["N", 0.5, 0.8333, 0.2268], ["N", 0.5, 0.3333, 0.2268], ["N", 0.6667, 0.6667, 0.2268], ["N", 0.8333, 1.0, 0.2268], ["N", 0.6667, 0.1667, 0.2268], ["N", 0.8333, 0.5, 0.2268], ["N", 0.0, 0.8333, 0.2268], ["N", 1.0, 0.3333, 0.2268], ["H", 0.3333, 1.0, 0.2478], ["H", 0.1667, 0.1667, 0.2478], ["H", 0.3333, 0.5, 0.2478], ["H", 0.5, 0.8333, 0.2478], ["H", 0.6667, 0.6667, 0.2478], ["H", 0.6667, 0.1667, 0.2478], ["H", 0.8333, 0.5, 0.2478], ["H", 0.0, 0.8333, 0.2478], ["H", 1.0, 0.3333, 0.2478], ["Sm", 0.6366, 0.8576, 0.8607], ["Ca", 0.2042, 0.9682, 0.9333], ["Sm", 0.4173, 0.5945, 0.8137], ["O", 0.9188, 0.3265, 0.6761], ["Sm", 0.1146, 0.2035, 0.9456], ["O", 0.2788, 0.0079, 0.6871], ["Sm", 0.1488, 0.774, 0.7009], ["Ca", 0.8448, 0.7843, 0.7036], ["O", 0.3616, 0.821, 0.7171], ["O", 0.8118, 0.6827, 0.616], ["O", 0.2095, 0.3108, 0.8566], ["O", 0.0129, 0.8887, 0.8208], ["Ca", 0.8397, 0.3155, 0.9366], ["O", 0.6704, 0.831, 0.962], ["Sm", 0.6122, 0.1877, 0.883], ["O", 0.1299, 0.6686, 0.8483], ["O", 0.5285, 0.0797, 0.6581], ["Ca", 0.2885, 0.5032, 0.8821], ["Sm", 0.9185, 0.0095, 0.8064], ["O", 0.4163, 0.9001, 0.6111], ["O", 0.0938, 0.1121, 0.9032], ["O", 0.7116, 0.4794, 0.7388], ["Ca", 0.5166, 0.9843, 0.7987], ["Sm", 0.9693, 0.2301, 0.8734], ["O", 0.4103, 0.6876, 0.855], ["O", 0.0205, 0.2453, 0.7388], ["Sm", 0.9738, 0.5555, 0.879], ["Ca", 0.8258, 0.4383, 0.701], ["O", 0.8414, 0.1274, 0.6152], ["O", 0.9165, 0.656, 0.683], ["O", 0.2657, 0.5275, 0.6721], ["Ca", 0.3128, 0.2011, 0.8208], ["Sm", 0.9438, 0.3371, 0.6323], ["O", 0.428, 0.1346, 0.9084], ["O", 0.2401, 0.019, 0.8596], ["O", 0.0393, 0.5586, 0.726], ["Sm", 0.4387, 0.6898, 0.6988], ["O", 0.4618, 0.7609, 0.7845], ["O", 0.1644, 0.7591, 0.9032], ["O", 0.3101, 0.511, 0.7304], ["O", 0.7406, 0.3403, 0.6166], ["Ca", 0.6459, 0.5347, 0.8827], ["O", 0.8945, 0.36, 0.8507], ["O", 0.1997, 0.7625, 0.6577], ["O", 0.5347, 0.9962, 0.8524], ["O", 0.2107, 0.4922, 0.7911], ["O", 0.6999, 0.0842, 0.7177], ["Ca", 0.8014, 0.9675, 0.9307], ["Ca", 0.2942, 0.3548, 0.6483], ["O", 0.1171, 0.8897, 0.6135], ["Ca", 0.2963, 0.6569, 0.6353], ["O", 0.7239, 0.399, 0.9046], ["O", 0.8758, 0.027, 0.85], ["Ca", 0.0593, 0.5417, 0.8118], ["Ca", 0.9856, 0.6768, 0.6385], ["Sm", 0.8261, 0.6859, 0.8191], ["O", 0.7794, 0.138, 0.8996], ["O", 0.1817, 0.8147, 0.9622], ["Sm", 0.3083, 0.9773, 0.6418], ["Sm", 0.8058, 0.1752, 0.7548], ["O", 0.8581, 0.7798, 0.7756], ["Ca", 0.6204, 0.9707, 0.6356], ["Ca", 0.5243, 0.2926, 0.7691], ["O", 0.6916, 0.8442, 0.6118], ["Ca", 0.5739, 0.3037, 0.6485], ["O", 0.5131, 0.7678, 0.658], ["Ca", 0.9192, 0.9545, 0.6269], ["Ca", 0.8783, 0.1079, 0.6895], ["O", 0.8897, 0.1652, 0.96], ["Ca", 0.6554, 0.7787, 0.7637], ["Sm", 0.6295, 0.6687, 0.6419], ["O", 0.977, 0.5035, 0.9623], ["O", 0.5359, 0.3031, 0.8538], ["Sm", 0.2317, 0.3391, 0.7648], ["O", 0.4608, 0.5314, 0.6145], ["O", 0.7576, 0.0009, 0.7798], ["O", 0.5471, 0.5, 0.9633], ["O", 0.364, 0.1896, 0.6204], ["O", 0.8428, 0.5174, 0.7991], ["O", 0.4287, 0.4262, 0.9052], ["Ca", 0.7138, 0.3241, 0.8232], ["O", 0.0524, 0.5462, 0.6139], ["O", 0.8334, 0.9063, 0.6676], ["Sm", 0.1181, 0.405, 0.7037], ["O", 0.5238, 0.4743, 0.6682], ["O", 0.1196, 0.7236, 0.7799], ["O", 0.6565, 0.284, 0.9631], ["O", 0.189, 0.397, 0.9643], ["O", 0.8593, 0.663, 0.8636], ["O", 0.0604, 0.8717, 0.7317], ["Sm", 0.2948, 0.8538, 0.8653], ["Sm", 0.5206, 0.3248, 0.9388], ["O", 0.621, 0.6883, 0.7187], ["O", 0.1386, 0.3383, 0.6166], ["Sm", 0.3124, 0.2171, 0.8823], ["O", 0.3607, 0.2708, 0.7374], ["O", 0.073, 0.4423, 0.9026], ["O", 0.312, 0.1797, 0.9595], ["O", 0.6578, 0.7347, 0.8247], ["O", 0.6678, 0.2079, 0.7832], ["O", 0.6649, 0.772, 0.8984], ["Sm", 0.1648, 0.63, 0.9407], ["Ca", 0.5208, 0.6505, 0.9381], ["O", 0.0119, 0.9869, 0.9595], ["Sm", 0.5294, 0.4444, 0.7129], ["Sm", 0.1409, 0.9302, 0.7795], ["Ca", 0.0066, 0.9167, 0.8672], ["O", 0.5891, 0.2923, 0.6961], ["O", 0.3598, 0.0667, 0.7907], ["Sm", 0.9129, 0.6241, 0.7575], ["Sm", 0.501, 0.0675, 0.7011], ["Ca", 0.1827, 0.1051, 0.7119], ["O", 0.119, 0.2198, 0.6829], ["Ca", 0.2649, 0.6655, 0.7571], ["O", 0.1242, 0.1332, 0.7885], ["O", 0.3597, 0.6853, 0.9598], ["O", 0.4239, 0.4056, 0.7944]]}, "structure_after_r2scan": {"lattice_angstrom": [[9.567, 5.524, 0.0], [-9.567, 5.524, 0.0], [0.0, 0.0, 48.62]], "sites_fractional": [["Ga", 0.0034, 0.5086, 0.5769], ["Ga", 0.1577, 0.8426, 0.5787], ["Ga", 0.0047, 0.0016, 0.5667], ["Ga", 0.158, 0.3349, 0.579], ["Ga", 0.3333, 0.6718, 0.5695], ["Ga", 0.3396, 0.1738, 0.5818], ["Ga", 0.4909, 0.5025, 0.5788], ["Ga", 0.6663, 0.8287, 0.5754], ["Ga", 0.4816, 0.9847, 0.5772], ["Ga", 0.6768, 0.3345, 0.5808], ["Ga", 0.8225, 0.6644, 0.5779], ["Ga", 0.8259, 0.1558, 0.5778], ["N", 0.1679, 0.6788, 0.5635], ["N", 0.3264, 0.0049, 0.5645], ["N", 0.172, 0.1732, 0.565], ["N", 0.3225, 0.4976, 0.5629], ["N", 0.5033, 0.8336, 0.5616], ["N", 0.5054, 0.3383, 0.5668], ["N", 0.6583, 0.6605, 0.5628], ["N", 0.8341, 0.9984, 0.562], ["N", 0.657, 0.1568, 0.5658], ["N", 0.8342, 0.5033, 0.5644], ["N", 0.9901, 0.8273, 0.5617], ["N", 0.9902, 0.3316, 0.5646], ["Ga", 0.1649, 0.6682, 0.5231], ["Ga", 0.3322, 0.0013, 0.5245], ["Ga", 0.172, 0.1714, 0.5236], ["Ga", 0.3327, 0.4983, 0.5231], ["Ga", 0.502, 0.8352, 0.5222], ["Ga", 0.5019, 0.3343, 0.5258], ["Ga", 0.6657, 0.6651, 0.5236], ["Ga", 0.8313, 0.0002, 0.5223], ["Ga", 0.665, 0.166, 0.525], ["Ga", 0.8325, 0.4999, 0.5245], ["Ga", 0.9984, 0.8292, 0.5223], ["Ga", 0.9985, 0.333, 0.5245], ["N", 0.0, 0.5, 0.5105], ["N", 0.1667, 0.8333, 0.5105], ["N", 0.0, 0.0, 0.5105], ["N", 0.1667, 0.3333, 0.5105], ["N", 0.3333, 0.6667, 0.5105], ["N", 0.3333, 0.1667, 0.5105], ["N", 0.5, 0.5, 0.5105], ["N", 0.6667, 0.8333, 0.5105], ["N", 0.5, 0.0, 0.5105], ["N", 0.6667, 0.3333, 0.5105], ["N", 0.8333, 0.6667, 0.5105], ["N", 0.8333, 0.1667, 0.5105], ["Ga", 0.0, 0.5, 0.4702], ["Ga", 0.1667, 0.8333, 0.4702], ["Ga", 0.0, 0.0, 0.4702], ["Ga", 0.1667, 0.3333, 0.4702], ["Ga", 0.3333, 0.6667, 0.4702], ["Ga", 0.3333, 0.1667, 0.4702], ["Ga", 0.5, 0.5, 0.4702], ["Ga", 0.6667, 0.8333, 0.4702], ["Ga", 0.5, 0.0, 0.4702], ["Ga", 0.6667, 0.3333, 0.4702], ["Ga", 0.8333, 0.6667, 0.4702], ["Ga", 0.8333, 0.1667, 0.4702], ["N", 0.1667, 0.6667, 0.4571], ["N", 0.3333, 1.0, 0.4571], ["N", 0.1667, 0.1667, 0.4571], ["N", 0.3333, 0.5, 0.4571], ["N", 0.5, 0.8333, 0.4571], ["N", 0.5, 0.3333, 0.4571], ["N", 0.6667, 0.6667, 0.4571], ["N", 0.8333, 1.0, 0.4571], ["N", 0.6667, 0.1667, 0.4571], ["N", 0.8333, 0.5, 0.4571], ["N", 0.0, 0.8333, 0.4571], ["N", 1.0, 0.3333, 0.4571], ["Ga", 0.1667, 0.6667, 0.4168], ["Ga", 0.3333, 1.0, 0.4168], ["Ga", 0.1667, 0.1667, 0.4168], ["Ga", 0.3333, 0.5, 0.4168], ["Ga", 0.5, 0.8333, 0.4168], ["Ga", 0.5, 0.3333, 0.4168], ["Ga", 0.6667, 0.6667, 0.4168], ["Ga", 0.8333, 1.0, 0.4168], ["Ga", 0.6667, 0.1667, 0.4168], ["Ga", 0.8333, 0.5, 0.4168], ["Ga", 0.0, 0.8333, 0.4168], ["Ga", 1.0, 0.3333, 0.4168], ["N", 0.0, 0.5, 0.4037], ["N", 0.1667, 0.8333, 0.4037], ["N", 0.0, 0.0, 0.4037], ["N", 0.1667, 0.3333, 0.4037], ["N", 0.3333, 0.6667, 0.4037], ["N", 0.3333, 0.1667, 0.4037], ["N", 0.5, 0.5, 0.4037], ["N", 0.6667, 0.8333, 0.4037], ["N", 0.5, 0.0, 0.4037], ["N", 0.6667, 0.3333, 0.4037], ["N", 0.8333, 0.6667, 0.4037], ["N", 0.8333, 0.1667, 0.4037], ["Ga", 0.0, 0.5, 0.3634], ["Ga", 0.1667, 0.8333, 0.3634], ["Ga", 0.0, 0.0, 0.3634], ["Ga", 0.1667, 0.3333, 0.3634], ["Ga", 0.3333, 0.6667, 0.3634], ["Ga", 0.3333, 0.1667, 0.3634], ["Ga", 0.5, 0.5, 0.3634], ["Ga", 0.6667, 0.8333, 0.3634], ["Ga", 0.5, 0.0, 0.3634], ["Ga", 0.6667, 0.3333, 0.3634], ["Ga", 0.8333, 0.6667, 0.3634], ["Ga", 0.8333, 0.1667, 0.3634], ["N", 0.1667, 0.6667, 0.3502], ["N", 0.3333, 1.0, 0.3502], ["N", 0.1667, 0.1667, 0.3502], ["N", 0.3333, 0.5, 0.3502], ["N", 0.5, 0.8333, 0.3502], ["N", 0.5, 0.3333, 0.3502], ["N", 0.6667, 0.6667, 0.3502], ["N", 0.8333, 1.0, 0.3502], ["N", 0.6667, 0.1667, 0.3502], ["N", 0.8333, 0.5, 0.3502], ["N", 0.0, 0.8333, 0.3502], ["N", 1.0, 0.3333, 0.3502], ["H", 0.3333, 1.0, 0.3293], ["H", 0.1667, 0.1667, 0.3293], ["H", 0.3333, 0.5, 0.3293], ["H", 0.5, 0.8333, 0.3293], ["H", 0.6667, 0.6667, 0.3293], ["H", 0.6667, 0.1667, 0.3293], ["H", 0.8333, 0.5, 0.3293], ["H", 0.0, 0.8333, 0.3293], ["H", 1.0, 0.3333, 0.3293], ["Ga", 0.9963, 0.4973, 1.0], ["Ga", 0.17, 0.8279, 0.9989], ["Ga", 0.0007, 0.996, 0.9968], ["Ga", 0.174, 0.3525, 0.0009], ["Ga", 0.343, 0.6692, 0.9989], ["Ga", 0.3305, 0.1707, 0.9979], ["Ga", 0.5087, 0.4998, 0.0006], ["Ga", 0.6723, 0.8364, 0.9999], ["Ga", 0.5043, 0.0023, 0.0061], ["Ga", 0.6673, 0.3253, 1.0], ["Ga", 0.8335, 0.6655, 0.0062], ["Ga", 0.8471, 0.1647, 0.998], ["N", 0.1701, 0.6625, 0.0129], ["N", 0.3345, 0.0028, 0.012], ["N", 0.1648, 0.1714, 0.0115], ["N", 0.3467, 0.5077, 0.0142], ["N", 0.5046, 0.836, 0.0139], ["N", 0.5008, 0.3277, 0.0132], ["N", 0.6703, 0.6696, 0.0146], ["N", 0.8403, 0.9989, 0.0132], ["N", 0.6771, 0.1635, 0.0136], ["N", 0.8294, 0.4966, 0.0139], ["N", 0.0046, 0.8326, 0.0125], ["N", 0.0, 0.3352, 0.014], ["Ga", 0.1674, 0.6656, 0.0527], ["Ga", 0.3322, 0.0011, 0.0532], ["Ga", 0.1658, 0.1675, 0.0521], ["Ga", 0.3349, 0.5011, 0.0535], ["Ga", 0.5002, 0.8319, 0.0539], ["Ga", 0.4995, 0.3322, 0.053], ["Ga", 0.6657, 0.667, 0.0542], ["Ga", 0.8348, 0.0005, 0.0527], ["Ga", 0.6701, 0.1675, 0.0537], ["Ga", 0.833, 0.4983, 0.054], ["Ga", 0.0019, 0.8355, 0.0534], ["Ga", 0.9996, 0.3331, 0.0533], ["N", 0.0, 0.5, 0.0666], ["N", 0.1667, 0.8333, 0.0666], ["N", 0.0, 0.0, 0.0666], ["N", 0.1667, 0.3333, 0.0666], ["N", 0.3333, 0.6667, 0.0666], ["N", 0.3333, 0.1667, 0.0666], ["N", 0.5, 0.5, 0.0666], ["N", 0.6667, 0.8333, 0.0666], ["N", 0.5, 0.0, 0.0666], ["N", 0.6667, 0.3333, 0.0666], ["N", 0.8333, 0.6667, 0.0666], ["N", 0.8333, 0.1667, 0.0666], ["Ga", 0.0, 0.5, 0.1068], ["Ga", 0.1667, 0.8333, 0.1068], ["Ga", 0.0, 0.0, 0.1068], ["Ga", 0.1667, 0.3333, 0.1068], ["Ga", 0.3333, 0.6667, 0.1068], ["Ga", 0.3333, 0.1667, 0.1068], ["Ga", 0.5, 0.5, 0.1068], ["Ga", 0.6667, 0.8333, 0.1068], ["Ga", 0.5, 0.0, 0.1068], ["Ga", 0.6667, 0.3333, 0.1068], ["Ga", 0.8333, 0.6667, 0.1068], ["Ga", 0.8333, 0.1667, 0.1068], ["N", 0.1667, 0.6667, 0.12], ["N", 0.3333, 1.0, 0.12], ["N", 0.1667, 0.1667, 0.12], ["N", 0.3333, 0.5, 0.12], ["N", 0.5, 0.8333, 0.12], ["N", 0.5, 0.3333, 0.12], ["N", 0.6667, 0.6667, 0.12], ["N", 0.8333, 1.0, 0.12], ["N", 0.6667, 0.1667, 0.12], ["N", 0.8333, 0.5, 0.12], ["N", 0.0, 0.8333, 0.12], ["N", 1.0, 0.3333, 0.12], ["Ga", 0.1667, 0.6667, 0.1603], ["Ga", 0.3333, 1.0, 0.1603], ["Ga", 0.1667, 0.1667, 0.1603], ["Ga", 0.3333, 0.5, 0.1603], ["Ga", 0.5, 0.8333, 0.1603], ["Ga", 0.5, 0.3333, 0.1603], ["Ga", 0.6667, 0.6667, 0.1603], ["Ga", 0.8333, 1.0, 0.1603], ["Ga", 0.6667, 0.1667, 0.1603], ["Ga", 0.8333, 0.5, 0.1603], ["Ga", 0.0, 0.8333, 0.1603], ["Ga", 1.0, 0.3333, 0.1603], ["N", 0.0, 0.5, 0.1734], ["N", 0.1667, 0.8333, 0.1734], ["N", 0.0, 0.0, 0.1734], ["N", 0.1667, 0.3333, 0.1734], ["N", 0.3333, 0.6667, 0.1734], ["N", 0.3333, 0.1667, 0.1734], ["N", 0.5, 0.5, 0.1734], ["N", 0.6667, 0.8333, 0.1734], ["N", 0.5, 0.0, 0.1734], ["N", 0.6667, 0.3333, 0.1734], ["N", 0.8333, 0.6667, 0.1734], ["N", 0.8333, 0.1667, 0.1734], ["Ga", 0.0, 0.5, 0.2137], ["Ga", 0.1667, 0.8333, 0.2137], ["Ga", 0.0, 0.0, 0.2137], ["Ga", 0.1667, 0.3333, 0.2137], ["Ga", 0.3333, 0.6667, 0.2137], ["Ga", 0.3333, 0.1667, 0.2137], ["Ga", 0.5, 0.5, 0.2137], ["Ga", 0.6667, 0.8333, 0.2137], ["Ga", 0.5, 0.0, 0.2137], ["Ga", 0.6667, 0.3333, 0.2137], ["Ga", 0.8333, 0.6667, 0.2137], ["Ga", 0.8333, 0.1667, 0.2137], ["N", 0.1667, 0.6667, 0.2268], ["N", 0.3333, 1.0, 0.2268], ["N", 0.1667, 0.1667, 0.2268], ["N", 0.3333, 0.5, 0.2268], ["N", 0.5, 0.8333, 0.2268], ["N", 0.5, 0.3333, 0.2268], ["N", 0.6667, 0.6667, 0.2268], ["N", 0.8333, 1.0, 0.2268], ["N", 0.6667, 0.1667, 0.2268], ["N", 0.8333, 0.5, 0.2268], ["N", 0.0, 0.8333, 0.2268], ["N", 1.0, 0.3333, 0.2268], ["H", 0.3333, 1.0, 0.2478], ["H", 0.1667, 0.1667, 0.2478], ["H", 0.3333, 0.5, 0.2478], ["H", 0.5, 0.8333, 0.2478], ["H", 0.6667, 0.6667, 0.2478], ["H", 0.6667, 0.1667, 0.2478], ["H", 0.8333, 0.5, 0.2478], ["H", 0.0, 0.8333, 0.2478], ["H", 1.0, 0.3333, 0.2478], ["Sm", 0.6311, 0.8528, 0.8629], ["Ca", 0.2115, 0.9711, 0.9332], ["Sm", 0.3859, 0.5414, 0.8206], ["O", 0.8997, 0.3008, 0.6779], ["Sm", 0.1197, 0.2136, 0.9441], ["O", 0.2564, 0.9844, 0.6886], ["Sm", 0.1312, 0.7462, 0.7024], ["Ca", 0.8327, 0.7642, 0.7041], ["O", 0.3426, 0.7981, 0.7218], ["O", 0.8095, 0.6787, 0.6151], ["O", 0.2372, 0.3532, 0.8545], ["O", 0.0062, 0.8579, 0.8214], ["Ca", 0.8384, 0.3072, 0.9376], ["O", 0.6765, 0.8321, 0.9635], ["Sm", 0.6124, 0.1817, 0.8827], ["O", 0.1022, 0.6438, 0.8476], ["O", 0.5163, 0.0662, 0.6586], ["Ca", 0.283, 0.5106, 0.8867], ["Sm", 0.906, 0.9748, 0.8043], ["O", 0.407, 0.889, 0.6101], ["O", 0.0895, 0.1203, 0.9001], ["O", 0.6865, 0.4466, 0.7401], ["Ca", 0.517, 0.9543, 0.7984], ["Sm", 0.9649, 0.2173, 0.8737], ["O", 0.3944, 0.6954, 0.8598], ["O", 0.0118, 0.1903, 0.7357], ["Sm", 0.9573, 0.542, 0.8827], ["Ca", 0.8105, 0.4155, 0.7016], ["O", 0.8319, 0.1184, 0.6149], ["O", 0.8952, 0.6285, 0.6828], ["O", 0.2553, 0.5119, 0.672], ["Ca", 0.3168, 0.1689, 0.8203], ["Sm", 0.9399, 0.3294, 0.6332], ["O", 0.4233, 0.1331, 0.9086], ["O", 0.2364, 0.0181, 0.8585], ["O", 0.0179, 0.5216, 0.7272], ["Sm", 0.4313, 0.6815, 0.6999], ["O", 0.4427, 0.7196, 0.7897], ["O", 0.1675, 0.746, 0.9027], ["O", 0.3076, 0.4865, 0.7312], ["O", 0.7356, 0.3392, 0.6167], ["Ca", 0.6404, 0.5614, 0.8829], ["O", 0.868, 0.3388, 0.8529], ["O", 0.1864, 0.7432, 0.658], ["O", 0.544, 0.0033, 0.8481], ["O", 0.1826, 0.4503, 0.7926], ["O", 0.6824, 0.0473, 0.7159], ["Ca", 0.8055, 0.963, 0.9319], ["Ca", 0.2872, 0.3401, 0.6469], ["O", 0.1046, 0.8785, 0.6128], ["Ca", 0.2888, 0.6436, 0.6355], ["O", 0.7225, 0.3946, 0.9057], ["O", 0.8722, 0.0081, 0.8488], ["Ca", 0.0329, 0.5033, 0.8134], ["Ca", 0.9743, 0.6633, 0.6384], ["Sm", 0.8115, 0.6498, 0.8239], ["O", 0.7725, 0.1175, 0.9003], ["O", 0.179, 0.8153, 0.9623], ["Sm", 0.2935, 0.9662, 0.6424], ["Sm", 0.7954, 0.1422, 0.7531], ["O", 0.8215, 0.7461, 0.7806], ["Ca", 0.6081, 0.9604, 0.6351], ["Ca", 0.5207, 0.2693, 0.7687], ["O", 0.686, 0.8383, 0.6118], ["Ca", 0.5666, 0.2913, 0.6484], ["O", 0.5039, 0.7611, 0.658], ["Ca", 0.9126, 0.9413, 0.6263], ["Ca", 0.8657, 0.0828, 0.6882], ["O", 0.8921, 0.1651, 0.9611], ["Ca", 0.6232, 0.7339, 0.7649], ["Sm", 0.6269, 0.6587, 0.6432], ["O", 0.9669, 0.4993, 0.9633], ["O", 0.5258, 0.2915, 0.8525], ["Sm", 0.2224, 0.307, 0.7657], ["O", 0.452, 0.527, 0.614], ["O", 0.7272, 0.9596, 0.7789], ["O", 0.5536, 0.5062, 0.9648], ["O", 0.3577, 0.1851, 0.6198], ["O", 0.819, 0.4787, 0.8004], ["O", 0.4273, 0.435, 0.9069], ["Ca", 0.6903, 0.2784, 0.8228], ["O", 0.0505, 0.5432, 0.6134], ["O", 0.8272, 0.883, 0.6673], ["Sm", 0.1063, 0.3809, 0.7039], ["O", 0.5081, 0.4532, 0.6673], ["O", 0.1022, 0.6848, 0.7817], ["O", 0.6566, 0.2751, 0.9642], ["O", 0.1872, 0.4097, 0.965], ["O", 0.8631, 0.6732, 0.87], ["O", 0.0332, 0.8388, 0.7335], ["Sm", 0.2836, 0.8331, 0.8625], ["Sm", 0.5285, 0.3305, 0.9384], ["O", 0.6137, 0.671, 0.7191], ["O", 0.1352, 0.3312, 0.6158], ["Sm", 0.3207, 0.2285, 0.8802], ["O", 0.3466, 0.2267, 0.7372], ["O", 0.0611, 0.4188, 0.9058], ["O", 0.3123, 0.1805, 0.9599], ["O", 0.6238, 0.6661, 0.8382], ["O", 0.6588, 0.1804, 0.7812], ["O", 0.6606, 0.7692, 0.9019], ["Sm", 0.1656, 0.6221, 0.9424], ["Ca", 0.5226, 0.6538, 0.9401], ["O", 0.0144, 0.9905, 0.959], ["Sm", 0.5065, 0.4214, 0.713], ["Sm", 0.1405, 0.9021, 0.7799], ["Ca", 0.0065, 0.9118, 0.8671], ["O", 0.5817, 0.2791, 0.6951], ["O", 0.3613, 0.0372, 0.7917], ["Sm", 0.8896, 0.5958, 0.7593], ["Sm", 0.484, 0.0534, 0.7029], ["Ca", 0.155, 0.0806, 0.7123], ["O", 0.1083, 0.1976, 0.6795], ["Ca", 0.2518, 0.6324, 0.7608], ["O", 0.1217, 0.103, 0.7897], ["O", 0.3693, 0.6961, 0.9619], ["O", 0.415, 0.3762, 0.7943]]}, "definitions": "The barrier for holes is the channel's valence edge less the insulator's, and that for electrons is the insulator's conduction edge less the channel's. By our own rule, the glass's valence edge passes over one filled level for every 20 anions, which in oxides usually puts it 0.2 to 0.7 eV under the highest, and with nitrogen can put it further. Its conduction edge passes over up to as many empty levels that are spread over fewer than ten atoms.", "run_times": ["r²SCAN and HSE06 on the channel's crystal in our DFT code (4 atoms): 11 s on 16 vCPUs (Intel Xeon).", "melt, quench and vibrations of the glass with PET-MAD, 6 runs (99 atoms): 1,179 to 1,565 s each on 4 vCPUs (AMD EPYC).", "r²SCAN relaxation of the glass in our DFT code, 6 runs (99 atoms): 153 to 1,030 s each on 16 vCPUs (AMD EPYC, Intel Xeon).", "levels of the glass in our DFT code, once with HSE06 and twice with dielectric-dependent PBE0, 6 runs (99 atoms): 249 to 1,017 s each on 16 vCPUs (AMD EPYC, Intel Xeon).", "melt and quench of the insulator on the channel with PET-MAD, 10 runs (285 atoms): 879 to 1,472 s each on 16 vCPUs (AMD EPYC, Intel Xeon).", "r²SCAN relaxation of the stack in our DFT code, 10 runs (375 atoms): 593 to 1,006 s each on 16 vCPUs (AMD EPYC, Intel Xeon)."]}